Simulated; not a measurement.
{"formula": "La2MgMnO6", "space_group": "R-3", "property": "magnetic ground state among collinear orders", "method": {"name": "r²SCAN+U (U = 1.7 eV on Mn)", "program": "dft", "known_error": "On oxides and halides with a U in our tests, it told rightly whether a magnet has a net moment or is an antiferromagnet in 158 of 184, missed measured ordered moments by 0.3 μB on average, and gave an order to 10 of 11 that really have none."}, "notes": ["The moments are spins alone, and a site's is that within a sphere whose radius is about 0.4 of its atom's shortest bond.", "In our tests on oxides, the gap in r²SCAN with a U missed measured ones by 0.5 eV on average, and was about as often too wide as too narrow."], "caution": "Some of these results are doubtful; see the notes after them.", "values": {"magnetic_order": "antiferromagnetic", "kind_of_order_is_decided_in_this_method": true, "net_moment_μB_per_formula_unit": 0.0, "site_moments_μB": {"Mn": [2.57, -2.57]}, "list_of_orders": [{"order": "the ground state's order (spins opposed in 2/3 of the Mn–Mn pairs at 5.45 Å)", "energy_meV_per_magnetic_atom": -3.7}, {"order": "spins opposed in all of the Mn–Mn pairs at 5.45 Å", "energy_meV_per_magnetic_atom": -3.3}, {"order": "spins opposed in 1/3 of the Mn–Mn pairs at 5.45 Å", "energy_meV_per_magnetic_atom": -2.5}, {"order": "parallel spins", "energy_meV_per_magnetic_atom": 0}]}, "structure": {"cell": {"a": 5.517, "c": 13.283}, "sites": [["La", "6c", 0, 0, 0.2505], ["Mg", "3a", 0, 0, 0], ["Mn", "3b", 0, 0, 0.5], ["O", "18f", 0.0138, 0.4483, 0.2479]], "relaxed_in": "r²SCAN+U (U = 1.7 eV on Mn)", "starting_structure": "a calculated one from the Materials Project"}, "ground_state": {"method": "r²SCAN+U", "program": "dft", "energy_above_hull_meV_per_atom": 0}, "notes_on_the_results": {"notes": ["By their coarse meshes of k-points, the list's energies can be several meV off.", "Spins are opposed in 2/3 of the Mn–Mn pairs at 5.45 Å and in 2/3 at 5.52 Å. The spins form alternating (012) layers, 3.9 Å apart.", "This is the lowest state found from five collinear starts. The list's distances and energies, per Mn, are from rougher runs with fewer k-points, on the structure relaxed from parallel spins. With the full k-points, and relaxed only where that promised a gain, this state lies 3.7 meV per Mn below parallel spins. The list leaves out the state without moments, which lies at +3333."]}}